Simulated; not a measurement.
{"formula": "KTiS2", "space_group": "R-3m", "property": "electric field gradients and quadrupole couplings", "method": {"name": "r²SCAN", "program": "dft", "known_error": "In our tests on 74 crystals, none a known magnet or with a U, 83 quadrupole couplings lay typically 10% from the measured ones, but small ones can be far off, and in four salts with nearly degenerate d orbitals Fe's Mössbauer splittings were mostly 1.6 to 3 times too large."}, "notes": ["The gradients are for atoms at rest. Vzz is the tensor's principal value of largest size. A coupling is the size of eQVzz/h, for the isotope's tabulated quadrupole moment Q (Stone, IAEA, INDC(NDS)-0833, 2021).", "The gradients are those of the magnetic state, whose order, uneven filling of the orbitals or slight distortion can give a site a gradient or an asymmetry that the structure's symmetry forbids. Where it makes a site's atoms differ, the largest is given. An NQR line leaves out the hyperfine field of that order, which would split it.", "The remaining notes are on the crystal's structure and ground state.", "Without a U, r²SCAN can turn an insulating sulfide or selenide with moments into a metal, as r²SCAN did GaV₄S₈ in our tests, though most such metals had no gap in HSE06 either.", "r²SCAN can give a metal moments that are too large, or that the real one lacks, and can choose the wrong order."], "caution": "Some of these results are doubtful; see the notes after them.", "values": {"sites": {"K": {"Vzz_1e21_V_per_m2": -3.42, "asymmetry": 0.0, "isotope": "39K", "quadrupole_coupling_size_MHz": 4.98, "highest_NQR_line_MHz": 2.49}, "Ti": {"Vzz_1e21_V_per_m2": -0.59, "asymmetry": 0.0, "Vzz_axis": "along c", "isotope": "49Ti", "quadrupole_coupling_size_MHz": 3.5, "highest_NQR_line_MHz": 0.75}, "S": {"Vzz_1e21_V_per_m2": -0.97, "asymmetry": 0.0, "isotope": "33S", "quadrupole_coupling_size_MHz": 1.62, "highest_NQR_line_MHz": 0.811}}}, "structure": {"cell": {"a": 3.655, "c": 21.752}, "sites": [["K", "3a", 0, 0, 0], ["Ti", "3b", 0, 0, 0.5], ["S", "6c", 0, 0, 0.2296]], "relaxed_in": "r²SCAN", "starting_structure": "a calculated one from the Materials Project"}, "ground_state": {"method": "r²SCAN", "program": "dft", "energy_above_hull_meV_per_atom": 34, "magnetic_order": "antiferromagnetic", "kind_of_order_is_decided_in_this_method": false}, "notes_on_the_results": {"notes": ["At K and S, a coarser mesh of k-points may change the gradient by up to a quarter, or by 0.04 × 10²¹ V/m² where it is small.", "The remaining notes are on the crystal's structure and ground state.", "The magnetic order is undecided, since the lowest states are too close to rank with confidence.", "The Ti ions lie on a symmetry axis and, by a rough count from the net moment, may have their d level partly filled, and no run started from a Jahn–Teller distortion that alternates from ion to ion. So r²SCAN could have missed a gap that needs such a distortion, or an order of the orbitals or charges."]}, "run_times": {"this_property": ["r²SCAN single point with electric field gradients, 2 runs (8 atoms, spin-polarised): 23 s (1,323 k-points) and 45 s (2,738 k-points) on 16 vCPUs (AMD EPYC)."]}}